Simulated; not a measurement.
{"material": "amorphous La₆₁Ti₃₉ oxide", "nominal_atomic_percent": {"La": 22.63, "O": 62.89, "Ti": 14.47}, "how_its_cells_were_made": "The learned potential PET-MAD-S 1.6 cooled 6 melts of about 97 atoms (starting temperature 3500 to 4200 K) at 77 to 93 K/ps, with its pressure corrected to DFT's, to 45% of their starting temperature, and then to 300 K in a few ps. VASP, in r²SCAN+rVV10 without spin, then relaxed each glass's atoms and volume at 0 K. Springs kept the hot anions from pairing. So fast a quench leaves more disorder than a real glass has, and the composition may really crystallise or unmix.", "cell": "Number 3 of 6. One cell's values scatter about the glass's.", "atoms_in_the_cell": {"La": 22, "O": 61, "Ti": 14}, "structure": {"method": "A learned potential's quench, last relaxed in r²SCAN+rVV10 by our DFT code.", "cubic_cell_side_angstrom": 11.282, "positions_angstrom": {"La": [[3.73, 2.73, 4.53], [10.3, 4.22, 7.13], [9.62, 4.45, 10.58], [9.18, 4.77, 3.19], [5.87, 0.08, 6.65], [7.92, 8.17, 4.56], [5.03, 6.07, 3.32], [1.84, 4.68, 1.09], [5.58, 10.92, 2.82], [5.72, 0.38, 10.35], [1.41, 6.01, 5.07], [8.49, 9.73, 0.92], [9.17, 0.69, 8.78], [1.28, 6.42, 8.93], [1.99, 2.78, 8.91], [0.44, 9.92, 3.17], [3.5, 8.35, 0.8], [8.82, 0.21, 4.69], [8.67, 7.78, 8.89], [2.7, 10.38, 8.14], [2.95, 1.07, 0.96], [5.21, 5.06, 10.09]], "O": [[1.1, 8.5, 1.21], [10.25, 8.56, 10.85], [0.02, 3.74, 9.2], [10.55, 3.01, 2.1], [3.26, 0.79, 9.86], [4.02, 10.13, 5.89], [1.76, 8.99, 9.91], [1.33, 4.96, 7.14], [11.25, 0.92, 4.32], [4.55, 10.52, 0.77], [7.68, 10.04, 3.11], [1.13, 2.3, 0.01], [10.89, 4.16, 4.64], [4.63, 2.04, 2.32], [8.61, 3.26, 8.58], [0.99, 10.46, 6.35], [6.35, 0.98, 4.44], [6.14, 4.54, 7.97], [1.88, 8.33, 4.36], [0.41, 6.03, 11.24], [9.28, 6.12, 1.12], [6.04, 6.67, 5.42], [10.09, 6.08, 8.82], [0.98, 11.03, 1.04], [5.02, 9.94, 8.68], [2.84, 4.66, 10.07], [7.94, 3.64, 1.31], [3.33, 7.85, 7.74], [1.53, 2.66, 5.24], [6.85, 8.0, 0.77], [7.84, 10.55, 10.06], [4.44, 7.36, 10.2], [6.05, 3.75, 3.58], [7.43, 9.97, 5.94], [4.67, 8.59, 3.32], [11.06, 1.7, 7.29], [6.56, 1.49, 8.53], [2.58, 1.22, 7.05], [5.29, 2.8, 11.14], [3.32, 4.94, 4.41], [9.85, 9.69, 7.86], [8.46, 2.36, 3.6], [0.25, 6.04, 2.69], [3.34, 6.29, 1.63], [2.9, 10.74, 3.32], [10.0, 8.48, 2.33], [1.91, 2.74, 2.7], [7.56, 5.83, 10.45], [5.81, 5.06, 1.16], [0.4, 7.57, 6.85], [8.51, 6.74, 6.55], [7.45, 6.37, 2.96], [10.09, 9.33, 4.95], [7.76, 4.2, 5.93], [5.57, 2.63, 6.15], [11.03, 11.24, 10.18], [8.06, 1.64, 6.4], [9.82, 0.38, 1.83], [9.44, 1.93, 11.08], [6.38, 7.16, 8.14], [7.03, 1.19, 1.35]], "Ti": [[10.91, 7.12, 1.37], [7.36, 6.33, 0.96], [8.7, 1.95, 1.68], [11.06, 1.14, 0.35], [6.94, 2.77, 4.84], [6.9, 5.9, 6.72], [7.1, 2.99, 7.59], [4.84, 8.09, 8.59], [0.47, 9.57, 10.99], [3.37, 9.35, 4.4], [10.97, 9.16, 6.54], [0.37, 2.66, 3.68], [6.0, 3.08, 1.49], [0.97, 1.12, 6.13]]}}, "density": {"method": "The volume that VASP's r²SCAN+rVV10 gave after the learned potential's quench.", "known_error": "It was 4% from the measured density (root mean square) in 45 oxide glasses and dense films.", "g_per_cm3": 5.44}, "thermal_conductivity": {"method": "Calculated by the harmonic theory of Allen and Feldman, in r²SCAN+rVV10 without spin, by our plane-wave PAW DFT code. That relaxed the cell's atoms again at its volume, to 0.003 eV/Å, and found its force constants by perturbation theory, at 500 eV and Γ. They were interpolated to 4×4×4 wavevectors, with the long-ranged forces of the Born charges. A mode's diffusivity sums its couplings to the others by the heat flux, and we gave that sum's delta function a Gaussian's standard deviation of 0.99 meV, which is four spacings of the lower half of the modes. The modes have Bose–Einstein statistics, and the structure is frozen at every temperature. Anharmonicity, the long free paths of sound waves, any electrons' heat and a film's interfaces are left out.", "known_error": "It usually reads low, and it failed its check on films. For about 55 bulk oxide glasses at room temperature, it gave a median 0.8 of the measured value, and 0.65 to 1.1 for eight in ten. About a quarter of those were measured as diffusivities, which we multiplied by our own heat capacities. For 19 oxide and nitride films the median was 0.8 too, but that range was 0.5 to 1.6, and it predicted the changes between one laboratory's films no better than assuming none. In–Zn and In–Ga–Zn oxides read 0.45 to 0.75, and no oxide of Hf or Zr could be checked. Other temperatures are nearly unchecked, and the cold values can be much lower still, as Si₃N₄'s was at 100 K.", "at_300_k_w_per_m_k": 0.726, "along_x_y_and_z_at_300_k_w_per_m_k": [0.71, 0.741, 0.725], "by_temperature_w_per_m_k": {"100 K": 0.382, "150 K": 0.516, "200 K": 0.612, "250 K": 0.679, "300 K": 0.726, "400 K": 0.783, "500 K": 0.815, "600 K": 0.834}}, "dielectric_response": {"method": "Perturbation theory in r²SCAN+rVV10 by our DFT code, on a shifted 2×2×2 mesh, with the ions' part from the harmonic modes at Γ. One soft mode can dominate that part in a cell.", "known_error": "These weren't themselves checked against measurements. In 356 oxide cells both constants were a median 2% above those of a method in VASP, whose static constant erred by about 25% against measured oxides. That one was 1.6 to 1.8 times too high for five of nine films with much La or Zr, and only 0.4 to 0.6 of the four highest measured constants, those of Nb₂O₅, SrTa₂O₆, LaLuO₃ and a bismuth borate.", "electronic_dielectric_constant": 4.39, "static_dielectric_constant": 24.1, "mean_born_charges_e": {"La": 4.23, "O": -2.51, "Ti": 4.3}}, "run_times": ["r²SCAN+rVV10 relaxation, perturbation theory with a field and Allen–Feldman sums in our DFT code (97 atoms): 616 s on 16 vCPUs (AMD EPYC)."]}